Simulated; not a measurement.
{"formula": "La3Ge2Si2", "space_group": "C2/m", "property": "Bader charges", "method": {"name": "r²SCAN, with Bader's analysis of the density", "program": "our DFT code", "known_error": "In our tests on over 100 crystals, our DFT code's and VASP's mean charges of an element differed by 0.01 e in the median, and by about 0.3 e at most, in perchlorates, where our DFT code's match a calculation with all the electrons."}, "notes": ["Sites are numbered by element in the order of the structure's list, and are given only where an element's atoms differ by 0.05 e or more.", "A Bader charge is not an oxidation state: in a salt it's usually smaller, and in an alloy it also counts how the atoms share the space.", "Our own script averages the atoms' charges, and gives any maximum of the density on a bond between two like atoms of a non-metal or metalloid to those atoms.", "Electrons between the atoms, as in an electride, count as an atom's unless the density has a maximum there."], "values": {"mean_charges_e": {"La": 1.37, "Ge": -1.32, "Si": -0.74}, "charges_of_unlike_sites_e": {"La1": 1.45, "La2": 1.33}, "mean_basin_volumes_Å3": {"La": 23.9, "Ge": 30.0, "Si": 21.8}}, "structure": {"cell": {"a": 11.233, "b": 4.251, "c": 8.435, "beta": 119.47}, "sites": [["La", "2a", 0, 0, 0], ["La", "4i", 0.1674, 0, 0.636], ["Ge", "4i", 0.4614, 0, 0.6954], ["Si", "4i", 0.3011, 0, 0.0725]], "relaxed_in": "r²SCAN", "starting_structure": "a calculated one from the Alexandria database"}, "ground_state": {"method": "r²SCAN", "program": "our DFT code", "energy_above_hull_meV_per_atom": 0, "magnetic_order": "none"}, "run_times": {"this_property": ["Our DFT code, r²SCAN single point with Bader charges (7 atoms, 525 k-points): 13 s on 16 vCPUs (AMD EPYC)."]}}